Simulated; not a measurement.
{"property": "how strain changes a hop's barrier", "host": "fcc Pt", "formula": "Pt", "defect": "an interstitial B", "symbol": "B_i", "method": "Plane-wave PAW DFT, in a supercell of 108 sites with 4×4×4 k-points, Methfessel–Paxton smearing of 0.2 eV and the defect's own symmetry, at 0 K and without vibrations, dispersion or spin–orbit coupling. The starts are the lowest form and the highest saddle of the lowest path for long-range travel that a search with elastic bands had found in r²SCAN, without strain and with an older build. PBEsol relaxed the atoms to 0.005 eV/Å without strain, and to 0.01 at each strain of the series. The saddle, to twice those forces, came from a minimum-mode search on 2×2×2 k-points that tested its curvature and order once but not its ends, and was mostly followed by relaxations across that mode and our own Newton steps along it. r²SCAN and RPBE each moved the atoms again, without strain. Each method has its own lattice and elastic constants, and its cutoff's middle is 390 eV in PBEsol, 570 eV in r²SCAN and 390 eV in RPBE. Each relaxed cell was searched for lower electronic states of that symmetry. A strained one starts from the unstrained structure and magnetic order, so another form may come lower under strain. Dipoles come from the stress less the perfect supercell's, averaged over the defect's own symmetry.", "known_error": "This kind missed its check against measurements. The main methods missed five measured migration volumes, all small and four of them in metals, by 93% of their mean size on average, and one in its sign. PBEsol came within 15% on average of ten activation volumes of diffusion in Cu, Ag, Au and Al, but those are mostly the vacancy's formation. Five interstitials' anisotropies at rest in bcc metals came within 4% on average, though four were measured only as one range. No compound or saddle's anisotropy was checked. The k-mesh suits the barrier and the migration volume, in which its error mostly cancels, but is coarse for each state's own relaxation volume and dipole. ", "definitions": "Strain and stress are positive in tension. The conventional cell's a lies along x and its b in the plane of x and y, and tensors are listed as xx, yy, zz, yz, xz and xy. The elastic dipole is minus the formation energy's slope in the strain, with the atoms' chemical potentials fixed. The relaxation volume is that energy's slope in the pressure, where 1 Å³ is 6.24 meV/GPa. It's the crystal's change of volume at a fixed number of sites. An atom's listed neighbours are only its nearest, and may leave out bonds that are over about a tenth longer. The barrier is the saddle's energy over the lowest form's, which needn't lie beside it, and leaves out the defect's formation. The migration dipole is the saddle's less the mean over the lowest form's orientations, and a positive migration volume means that pressure raises the barrier. Under biaxial strain the crystal is a film on the named plane with a free face, and under uniaxial stress a bar along the named direction with free sides, both by linear elasticity. Slopes are for the printed orientation under each equivalent plane or direction. The series takes at each sign the one that lowers the energy most, as if the defect could turn, and does so for the form and the saddle separately, so it gives the easiest copy of this hop, which needn't be enough for long-range travel. The barrier's slopes hold only while a strain splits the lowest form's orientations by less than kT.", "notes": ["r²SCAN has no value for the lowest form, since the perfect supercell fell into another electronic state.", "r²SCAN has no value for the saddle, since the perfect supercell fell into another electronic state.", "The series has no value for the saddle at a biaxial strain of +2%, since its run didn't finish."], "host_crystal": {"space_group": "Fm-3m", "a_b_c_Å": {"PBEsol": [3.918, 3.918, 3.918], "r²SCAN": [3.94, 3.94, 3.94], "RPBE": [3.992, 3.992, 3.992]}, "volume_per_atom_Å3": {"PBEsol": 15.03, "r²SCAN": 15.29, "RPBE": 15.91}, "bulk_modulus_GPa": {"PBEsol": 288, "r²SCAN": 272, "RPBE": 231}, "elastic_constants_in_PBEsol_GPa": {"C11": 359, "C12": 253, "C44": 76}}, "lowest_form": {"structure_in_PBEsol": {"point_group_within_0.04_Å": "m-3m", "in_words": "One B lies between the sites, with 6 Pt at 2.07 Å.", "nearest_atoms_Å": ["B 0.00 0.00 0.00", "Pt -2.07 0.00 0.00", "Pt 0.00 2.07 0.00", "Pt 0.00 0.00 2.07", "Pt 0.00 0.00 -2.07", "Pt 0.00 -2.07 0.00", "Pt 2.07 0.00 0.00"]}, "Bader_charges_and_volumes_in_PBEsol": "B +0.65 e and 4.3 Å³", "elastic_dipole_eV": {"PBEsol": [16.4, 16.4, 16.4, 0.0, 0.0, 0.0], "RPBE": [13.8, 13.8, 13.8, 0.0, 0.0, 0.0]}, "relaxation_volume_Å3": {"PBEsol": 9.1, "RPBE": 9.6}}, "saddle": {"structure_in_PBEsol": {"point_group_within_0.04_Å": "3m", "in_words": "One B lies between the sites, with 3 Pt at 1.93 Å, 1 Pt at 2.20 Å and 3 Pt at 2.71 Å. The host's other largest moves are Pt by 0.33 Å, Pt by 0.33 Å and Pt by 0.33 Å.", "nearest_atoms_Å": ["B 0.00 0.00 0.00", "Pt -1.58 -0.78 0.78", "Pt 0.78 1.58 0.78", "Pt 0.78 -0.78 -1.58", "Pt -1.27 1.27 -1.27", "Pt 0.60 -0.60 2.57", "Pt 0.60 -2.57 0.60", "Pt 2.57 -0.60 0.60"]}, "Bader_charges_and_volumes_in_PBEsol": "B +1.08 e and 4.1 Å³", "elastic_dipole_eV": {"PBEsol": [21.1, 21.1, 21.1, 5.0, -5.0, 5.0], "RPBE": [18.0, 18.0, 18.0, 4.3, -4.3, 4.3]}, "relaxation_volume_Å3": {"PBEsol": 11.7, "RPBE": 12.5}}, "hop": {"largest_moves_between_its_ends": "B by (-1.0, 1.0, -1.0) Å", "barrier_eV": {"PBEsol": 1.34, "RPBE": 1.17}, "migration_dipole_eV": {"PBEsol": [4.7, 4.7, 4.7, 5.0, -5.0, 5.0], "RPBE": [4.1, 4.1, 4.1, 4.3, -4.3, 4.3]}, "migration_volume_Å3": {"PBEsol": 2.6, "RPBE": 2.9}, "slopes_of_the_barrier": {"meV_per_%_of_biaxial_strain": {"(1 1 1), (1 -1 -1), (1 1 -1)": {"PBEsol": 38, "RPBE": 34}, "(1 -1 1)": {"PBEsol": -259, "RPBE": -225}}, "meV_per_%_of_strain_under_uniaxial_stress": {"[1 0 0], [0 1 0], [0 0 1]": {"PBEsol": -8, "RPBE": -7}}}, "classical_rates_with_an_assumed_prefactor_of_1e13_per_s": {"at_400_°C": {"log10_of_hops_per_s": {"PBEsol": 3.0, "RPBE": 4.3}, "factor_at_1_GPa_of_pressure": {"PBEsol": 0.76, "RPBE": 0.73}, "range_of_the_methods_in_decades": 1.3}}}, "agreement_of_the_methods": "Each of the defect's volumes and slopes has 2 methods. Of the 6 that aren't close to zero, they agree on every sign, and their range is a median 9% of the largest size.", "series_in_PBEsol": {"hydrostatic_pressure": {"volume_change_%": [-1.5, 0.0, 1.5], "pressure_GPa": [4.5, 0.0, -4.13], "lowest_form": {"mean_distance_from_B_to_its_6_nearest_Pt_Å": [2.06, 2.069, 2.079]}, "saddle": {"mean_distance_from_B_to_its_3_nearest_Pt_Å": [1.918, 1.927, 1.936]}, "barrier_eV": [1.408, 1.336, 1.268]}, "biaxial_strain_on_(1 1 1)_unless_another_is_named": {"strain_%": [-2.0, -1.0, 0.0, 1.0, 2.0], "stress_GPa": [-8.05, -3.65, 0.0, 3.17, 6.1], "volume_change_per_unit_strain": 0.78, "lowest_form": {"mean_distance_from_B_to_its_6_nearest_Pt_Å": [2.063, 2.065, 2.069, 2.075, 2.081]}, "saddle": {"plane": ["(1 1 1)", "(1 1 1)", null, "(1 -1 1)", null], "mean_distance_from_B_to_its_3_nearest_Pt_Å": [1.931, 1.927, 1.927, 1.94, null]}, "barrier_eV": [1.161, 1.276, 1.336, 1.102, null]}, "uniaxial_stress_along_[1 0 0]_unless_another_is_named": {"strain_%": [-1.0, 0.0, 1.0], "stress_GPa": [-1.44, 0.0, 1.56], "volume_change_per_unit_strain": 0.17, "lowest_form": {"mean_distance_from_B_to_its_6_nearest_Pt_Å": [2.068, 2.069, 2.07]}, "saddle": {"mean_distance_from_B_to_its_3_nearest_Pt_Å": [1.927, 1.927, 1.929]}, "barrier_eV": [1.337, 1.336, 1.32]}}, "run_times": ["PBEsol relaxation and search for lower states of the perfect supercell, in the DFT code (108 atoms): 98 s on 32 vCPUs (AMD EPYC).", "PBEsol relaxation and search for lower states, in the DFT code (109 atoms): 184 s on 32 vCPUs (Intel Xeon).", "PBEsol relaxations and searches for lower states under strain of the perfect supercell, in the DFT code, 4 runs (108 atoms): 255 to 573 s each on 32 vCPUs (AMD EPYC).", "PBEsol relaxations and searches for lower states under strain, in the DFT code, 3 runs (109 atoms): 463 to 666 s each on 32 vCPUs (AMD EPYC, Intel Xeon).", "PBEsol saddle search, in the DFT code (109 atoms): 1,022 s on 32 vCPUs (Intel Xeon).", "PBEsol saddle search and search for lower states, in the DFT code (109 atoms): 321 s on 32 vCPUs (AMD EPYC).", "PBEsol saddle searches and searches for lower states under strain, in the DFT code, 3 runs (109 atoms): 854 to 3,528 s each on 32 vCPUs (AMD EPYC, AMD EPYC 9755, Intel Xeon).", "r²SCAN relaxation and search for lower states of the perfect supercell, in the DFT code (108 atoms): 297 s on 32 vCPUs (AMD EPYC).", "r²SCAN relaxation and search for lower states, in the DFT code (109 atoms): 857 s on 32 vCPUs (AMD EPYC 9755).", "r²SCAN saddle search and search for lower states, in the DFT code (109 atoms): 2,989 s on 32 vCPUs (Intel Xeon).", "RPBE relaxation and search for lower states of the perfect supercell, in the DFT code (108 atoms): 120 s on 32 vCPUs (AMD EPYC).", "RPBE relaxation and search for lower states, in the DFT code (109 atoms): 346 s on 32 vCPUs (AMD EPYC).", "RPBE saddle search and search for lower states, in the DFT code (109 atoms): 899 s on 32 vCPUs (Intel Xeon)."]}